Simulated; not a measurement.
{"formula": "Hf2ON2", "space_group": "Cc", "property": "orbital make-up of the electronic states", "method": {"name": "r²SCAN, with Löwdin's projections of the states", "program": "our DFT code", "known_error": "In our tests on 61 crystals, our DFT code and VASP agreed within 0.05 eV on a centre and 1 point on a share nine times in ten, but another choice of orbitals often changes a share by 10 to 60% of itself, and typically moves a centre by 0.1 eV, or by 0.3 for an early metal's d and 0.7 for a metal's p."}, "notes": ["Our DFT code projects the states on free atoms' orbitals, made orthogonal by Löwdin's method, and our own script averages over energy, so counts and shares are approximate.", "A shell's centre is the mean energy of the middle 80% of its filled states, over all its element's atoms, and its marks are the means around their 10% and 90% points. Its count includes its share of the bonds, so a formally empty shell has one too.", "What a shell has below the lowest energy that is counted, as in the 2s bands of N, O and F, is left out, so its count can be short.", "Energies are from the valence-band top, and states are counted down to −12 eV. A shell may have gaps between its marks, so its centre is a mean and needn't be a level. Weight in a distant band can pull a mark far out, and the centre too.", "The shares of the highest filled and the lowest empty state are means over any states that are degenerate with them. Those within 0.3 eV can differ, since a flatter band nearby can outweigh that state.", "The rest of the states lies in shells that aren't named, such as most elements' outer s, or in no orbital, as between the atoms. Most metals' empty p shells aren't projected on, so their neighbours' counts and shares take in part of that weight.", "These states are calculated without spin–orbit coupling, which would split Hf 5d.", "The remaining notes are on the crystal's structure and ground state.", "The gap in r²SCAN is typically 20 to 30% too narrow, by our tests."], "structure": {"cell": {"a": 9.349, "b": 5.507, "c": 5.834, "beta": 123.27}, "sites": [["Hf", "4a", 0, 0.2315, 0], ["Hf", "4a", 0.2079, 0.261, 0.6431], ["O", "4a", 0.4442, 0.0953, 0.8359], ["N", "4a", 0.0924, 0.0471, 0.808], ["N", "4a", 0.2435, 0.4001, 0.3252]], "relaxed_in": "r²SCAN", "starting_structure": "a calculated one from the Materials Project"}, "values": {"filled_shells": {"Hf 5d": {"electrons_per_atom": 1.9, "centre_eV": -3.19, "lower_mark_eV": -5.1, "upper_mark_eV": -1.1}, "O 2p": {"electrons_per_atom": 5.0, "centre_eV": -3.85, "lower_mark_eV": -5.2, "upper_mark_eV": -1.6}, "N 2p": {"electrons_per_atom": 4.2, "centre_eV": -2.01, "lower_mark_eV": -4.1, "upper_mark_eV": -0.3}}, "shares_within_0.3_eV_of_the_valence_band_top_percent": {"N 2p": 84, "Hf 5d": 9, "O 2p": 3, "the rest": 4}, "shares_within_0.3_eV_of_the_conduction_band_bottom_percent": {"Hf 5d": 88, "N 2p": 6, "O 2p": 2, "the rest": 4}, "shares_of_the_highest_filled_state_percent": {"N 2p": 87, "Hf 5d": 6, "O 2p": 2, "the rest": 4}, "shares_of_the_lowest_empty_state_percent": {"Hf 5d": 91, "N 2p": 4, "O 2p": 1, "the rest": 4}}, "ground_state": {"method": "r²SCAN", "program": "our DFT code", "energy_above_hull_meV_per_atom": 73, "magnetic_order": "none"}, "notes_on_the_results": {"notes": ["The remaining notes are on the crystal's structure and ground state.", "The crystal lies 73 meV per atom above another structure of this formula, one from the Materials Project in space group P1."]}, "run_times": {"this_property": ["Our DFT code, r²SCAN single point with density of states (10 atoms, 7×7×7 k-mesh, 14×14×14 k-mesh for the density of states): 67 s on 16 vCPUs (AMD EPYC)."]}}